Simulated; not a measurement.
{"formula": "La6CuGa5", "space_group": "Cmmm", "property": "Bader charges", "method": {"name": "r²SCAN, with Bader's analysis of the density", "program": "our DFT code", "known_error": "In our tests on over 100 crystals, our DFT code's and VASP's mean charges of an element differed by 0.01 e in the median, and by about 0.3 e at most, in perchlorates, where our DFT code's match a calculation with all the electrons."}, "notes": ["Sites are numbered by element in the order of the structure's list, and are given only where an element's atoms differ by 0.05 e or more.", "A Bader charge is not an oxidation state: in a salt it's usually smaller, and in an alloy it also counts how the atoms share the space.", "Our own script averages the atoms' charges, and gives any maximum of the density on a bond between two like atoms of a non-metal or metalloid to those atoms.", "Electrons between the atoms, as in an electride, count as an atom's unless the density has a maximum there."], "structure": {"cell": {"a": 5.31, "b": 15.952, "c": 7.534}, "sites": [["La", "4k", 0, 0, 0.2461], ["La", "8n", 0, 0.3352, 0.2474], ["Cu", "2b", 0.5, 0, 0], ["Ga", "2c", 0.5, 0, 0.5], ["Ga", "4i", 0, 0.1644, 0], ["Ga", "4j", 0, 0.1669, 0.5]], "relaxed_in": "r²SCAN", "starting_structure": "a calculated one from the Alexandria database"}, "values": {"mean_charges_e": {"La": 1.22, "Cu": -1.02, "Ga": -1.26}, "charges_of_unlike_sites_e": {"Ga1": -1.29, "Ga2": -1.29, "Ga3": -1.2}, "mean_basin_volumes_Å3": {"La": 24.8, "Cu": 24.7, "Ga": 29.2}}, "ground_state": {"method": "r²SCAN", "program": "our DFT code", "energy_above_hull_meV_per_atom": 83, "magnetic_order": "none"}, "run_times": {"this_property": ["Our DFT code, r²SCAN single point with Bader charges (12 atoms, 320 k-points): 21 s on 16 vCPUs (AMD EPYC)."]}}